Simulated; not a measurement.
{"formula": "NaBi(SO4)2", "space_group": "P2_1/m", "property": "electric field gradients and quadrupole couplings", "method": {"name": "r²SCAN", "program": "dft", "known_error": "In our tests on 74 crystals, 83 quadrupole couplings of various elements lay typically 10% from the measured ones, and within 25% four times in five, though small ones can be far off."}, "notes": ["The gradients are for atoms at rest. Vzz is the tensor's principal value of largest size. A coupling is the size of eQVzz/h, for the isotope's tabulated quadrupole moment Q (Stone, IAEA, INDC(NDS)-0833, 2021, and for Bi arXiv:2503.19488). A site's number counts its element's sites in the structure's order. The gradients are calculated with harder PAW data than usual, which can change the gradients at elements other than Bi by about a tenth.", "Spin–orbit coupling is left out, which can move the gradients at and beside Bi. In our tests it moved some heavy elements' by next to nothing, and Bi's in Bi₂Se₃ by over half.", "The remaining notes are on the crystal's structure and ground state.", "With spin–orbit coupling a gap in r²SCAN is usually too narrow, so it needn't be nearer the real one than the gap without."], "caution": "Some of these results are doubtful; see the notes after them.", "values": {"sites": {"Na": {"Vzz_1e21_V_per_m2": -0.62, "asymmetry": 0.58, "isotope": "23Na", "quadrupole_coupling_size_MHz": 1.55, "highest_NQR_line_MHz": 0.816}, "Bi": {"Vzz_1e21_V_per_m2": 9.55, "asymmetry": 0.97, "Vzz_axis": "along b (towards a neighbouring O)", "isotope": "209Bi", "quadrupole_coupling_size_MHz": 97.5, "highest_NQR_line_MHz": 14.9}, "S1": {"Vzz_1e21_V_per_m2": 1.8, "asymmetry": 0.85, "isotope": "33S", "quadrupole_coupling_size_MHz": 3.01, "highest_NQR_line_MHz": 1.68}, "S2": {"Vzz_1e21_V_per_m2": -3.2, "asymmetry": 0.03, "isotope": "33S", "quadrupole_coupling_size_MHz": 5.36, "highest_NQR_line_MHz": 2.68}, "O1": {"Vzz_1e21_V_per_m2": 12.7, "asymmetry": 0.25, "isotope": "17O", "quadrupole_coupling_size_MHz": 7.87, "highest_NQR_line_MHz": 2.33}, "O2": {"Vzz_1e21_V_per_m2": 13.6, "asymmetry": 0.25, "isotope": "17O", "quadrupole_coupling_size_MHz": 8.41, "highest_NQR_line_MHz": 2.49}, "O3": {"Vzz_1e21_V_per_m2": 12.5, "asymmetry": 0.02, "isotope": "17O", "quadrupole_coupling_size_MHz": 7.71, "highest_NQR_line_MHz": 2.31}, "O4": {"Vzz_1e21_V_per_m2": 13.1, "asymmetry": 0.44, "isotope": "17O", "quadrupole_coupling_size_MHz": 8.13, "highest_NQR_line_MHz": 2.36}, "O5": {"Vzz_1e21_V_per_m2": 13.0, "asymmetry": 0.36, "isotope": "17O", "quadrupole_coupling_size_MHz": 8.05, "highest_NQR_line_MHz": 2.36}, "O6": {"Vzz_1e21_V_per_m2": 14.3, "asymmetry": 0.03, "isotope": "17O", "quadrupole_coupling_size_MHz": 8.88, "highest_NQR_line_MHz": 2.66}}}, "structure": {"cell": {"a": 4.736, "b": 7.09, "c": 9.497, "beta": 96.14}, "sites": [["Na", "2e", 0.1517, 0.25, 0.3313], ["Bi", "2e", 0.1417, 0.25, 0.8169], ["S", "2e", 0.6502, 0.25, 0.0798], ["S", "2e", 0.664, 0.25, 0.5814], ["O", "2e", 0.3426, 0.25, 0.0885], ["O", "2e", 0.3575, 0.25, 0.6056], ["O", "2e", 0.6833, 0.25, 0.4304], ["O", "2e", 0.6897, 0.25, 0.9244], ["O", "4f", 0.1901, 0.5839, 0.345], ["O", "4f", 0.2101, 0.5828, 0.8518]], "relaxed_in": "r²SCAN", "starting_structure": "a guess, made by putting other elements into another crystal's structure, and relaxing or resizing it with learned potentials"}, "ground_state": {"method": "r²SCAN", "program": "dft", "energy_above_hull_meV_per_atom": 0, "magnetic_order": "none"}, "notes_on_the_results": {"notes": ["By Löwdin's projections, Bi's p orbital along the axis of Vzz holds 0.43 electrons, and the two across it 0.45 each on average. These counts move charge from anions to cations, so they compare only between sites with like neighbours, and to about 0.03 electron. In our tests an imbalance of under 0.2 electron followed the gradient poorly.", "Where the asymmetry is near 1, Vzz's sign and axis say little.", "The remaining notes are on the crystal's structure and ground state.", "Without spin–orbit coupling, a wide gap in r²SCAN of an oxide of Bi is typically within about 10% of the measured edge of absorption."]}, "run_times": {"this_property": ["r²SCAN single point with electric field gradients (24 atoms, 140 k-points, 800 eV cutoff): 24 s on 16 vCPUs (Intel Xeon).", "r²SCAN single point (24 atoms, 140 k-points): 19 s on 16 vCPUs (AMD EPYC).", "Together these used 11 vCPU-minutes."]}}